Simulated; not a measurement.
{"material": "IrGa on ZnO(0001)", "family": "contacts to zinc oxide and gallium oxide", "design": {"semiconductor": "ZnO", "face": "(0001)", "contact": "IrGa"}, "name": "IrGa on ZnO(0001)", "semiconductor": "ZnO", "semiconductor_face": "(0001)", "contact": "IrGa", "contact_structure": "relaxed from COD 1523837", "contact_space_group": "Pm-3m", "spin": "none, so any magnetic order is left out", "terminating_element": null, "segregated_element": null, "method": "Periodic cells of alternating semiconductor and contact, each with two interfaces and its own orientation of the contact, which takes the strain. The learned potential PET-MAD chose each cell's endings and arrangement. Our DFT code then relaxed all but the semiconductor's middle in r²SCAN (PAW, 480 eV). A barrier joins r²SCAN's Fermi level to the bulk's HSE06 band edges through the electrostatic potential in that middle, with spin–orbit coupling in the valence edge. It is the named face's, and the interface energy is the mean of that face's and the opposite one's. The interface energy is against the bulk semiconductor and the strained contact, whose strain energy is the learned potential's, at the chemical potentials given, which are in the middle of any range that is left free, and against the pure element for any added atoms. That with no reservoir has each cell at the potentials that favour it least, of those that the two crystals allow. A relaxation has settled once its forces are under 0.12 eV/Å and the next step promises under 0.03 eV, or once they are under 0.35 eV/Å and two steps have gained under 0.03 eV.", "check_against_measurements": {"summary": "This method failed its comparison with measurements on such contacts. Against published electron barriers of 28 contacts on ZnO and β-Ga₂O₃, it was 0.57 eV off (root mean square), and 0.28 eV too low on average. The difference between two contacts was 0.75 eV off, which is worse than the 0.25 eV of predicting none, as it makes barriers vary with the metal far more than measured ones do. Compounds and interface energies are unchecked. That comparison came before the search was made to favour stoichiometric faces, and a rerun of most of its cases was still worse than predicting none. The calculated gaps of ZnO and β-Ga₂O₃ are only 2.50 and 4.19 eV, against a measured 3.35 (as quoted in Allen's thesis, University of Canterbury, 2008) and 4.88 (as quoted by Mock et al., Physical Review B 96, 245205, 2017), so hole barriers are probably too low. So these values are this method's, and aren't known to be a real contact's.", "properties": {}}, "notes": ["on this polar face the barrier is rough, as the potential's slope in the semiconductor's middle is followed in a straight line to the face", "every interface is clean and at 0 K; the search lets the outer 3 to 4 Å of each crystal mix, which for a reactive metal can take up most or all of the contact, as that may be only 11 Å thick", "the search is short and can miss the lowest arrangement, and the barriers have no image lowering or band bending", "the k-mesh is shifted to leave out the zone's centre, so states at a band's very edge aren't sampled; a negative barrier means that the Fermi level lies in the band, and its size is rough", "VASP supplied the band edges' small steps from the k-mesh to the true extrema, and the spin–orbit shift", "in choosing the cells, any more or less O than a stoichiometric face has was priced at whichever end of the semiconductor's range of chemical potentials favours it least", "the search could add or remove outer atoms, so the element that meets the contact needn't be the one that usually ends this face"], "caution": "Some of these results are doubtful; see the notes after them.", "electron_barrier_eV": 0.22, "hole_barrier_eV": 2.28, "hse06_band_gap_eV": 2.5, "interface_energy_J_per_m2": 1.17, "interface_energy_with_no_reservoir_J_per_m2": 1.44, "values_are": "means over the cells", "cells_without_a_result": 0, "barrier_standard_error_eV": 0.27, "barrier_standard_error_is": "from the 0.27 eV by which such a contact's cells usually scatter", "chemical_potentials_against_the_elements_eV": {"Zn": -1.64, "O": -1.64, "Ir": -0.43, "Ga": -0.43}, "cells": [{"contact_face": "(111)", "contact_strains_percent": [0.1, 0.1], "area_angstrom2": 63.6, "formula": "Ga33Ir28O63Zn63", "electron_barrier_eV": 0.22, "hole_barrier_eV": 2.28, "interface_energy_J_per_m2": 1.17, "rough_electron_barrier_at_the_opposite_face_eV": -0.22, "k_mesh": [4, 4, 1], "largest_force_eV_per_angstrom": 0.104, "relaxation_settled": true, "thickest_mixed_layer_angstrom": 2.1, "contact_atoms": 61, "contact_atoms_over_3.6_angstrom_from_the_semiconductors": 44, "structure_from_the_learned_potential": {"lattice_angstrom": [[-1.619, 8.415, 0.0], [-6.478, -5.61, 0.0], [2.292, 1.038, 38.242]], "species": ["Ir", "Ir", "Ir", "Ir", "Ga", "Ga", "Ga", "Ga", "Ir", "Ir", "Ir", "Ir", "Ga", "Ga", "Ga", "Ga", "Ir", "Ga", "O", "O", "O", "O", "O", "O", "O", "Zn", "Zn", "Zn", "Zn", "Zn", "Zn", "Zn", "O", "O", "O", "O", "O", "O", "O", "Zn", "Zn", "Zn", "Zn", "Zn", "Zn", "Zn", "O", "O", "O", "O", "O", "O", "O", "Zn", "Zn", "Zn", "Zn", "Zn", "Zn", "Zn", "O", "O", "O", "O", "O", "O", "O", "Zn", "Zn", "Zn", "Zn", "Zn", "Zn", "Zn", "O", "O", "O", "O", "O", "O", "O", "Zn", "Zn", "Zn", "Zn", "Zn", "Zn", "Zn", "O", "O", "O", "O", "O", "O", "O", "Zn", "Zn", "Zn", "Zn", "Zn", "Zn", "Zn", "O", "O", "O", "O", "O", "O", "O", "Zn", "Zn", "Zn", "Zn", "Zn", "Zn", "Zn", "Zn", "Zn", "Zn", "O", "O", "O", "O", "O", "Zn", "Zn", "O", "O", "Zn", "Zn", "Zn", "O", "Zn", "O", "Zn", "O", "O", "O", "O", "O", "Zn", "Ga", "Zn", "Zn", "Ga", "Ga", "Zn", "Ga", "Ir", "Ir", "Ir", "Ga", "Ga", "Ga", "Ga", "Ir", "Ir", "Ir", "Ir", "Ga", "Ga", "Ga", "Ga", "Ir", "Ir", "Ir", "Ir", "Ga", "Ga", "Ga", "Ga", "Ir", "Ir", "Ir", "Ir", "Ga", "Ga", "Ga", "Ga", "Ir", "Ir", "Ir", "Ir", "Ga", "Ga", "Ga", "Ga"], "cartesian_positions_angstrom": [[-2.178, 6.399, -15.973], [-1.459, 2.167, -15.939], [-5.489, 3.671, -15.949], [-4.606, -0.57, -15.882], [-6.212, -5.17, -15.049], [-7.15, -0.936, -14.978], [-3.161, -2.533, -14.893], [-3.682, 1.543, -14.801], [-5.643, -2.784, -14.232], [-3.078, 3.965, -14.199], [-6.203, 1.471, -14.08], [-2.02, -0.414, -14.072], [-1.334, 2.822, -12.826], [-4.856, 3.028, -12.79], [-3.817, -0.283, -12.524], [-3.137, 5.874, -12.742], [-6.177, -0.736, -12.669], [-8.011, 2.519, -12.664], [-1.602, 2.736, -10.866], [-4.829, 2.871, -10.869], [-3.21, 5.698, -10.834], [-3.331, -0.003, -10.674], [-8.063, 2.779, -10.792], [-6.49, -0.009, -10.707], [-4.828, -2.814, -10.656], [-1.64, 4.635, -10.175], [-3.236, 1.895, -10.143], [-6.414, -3.732, -10.151], [-1.644, -0.868, -10.085], [-6.402, 1.861, -10.139], [-4.929, -1.027, -10.0], [-4.846, 4.738, -10.125], [-1.63, 4.668, -8.214], [-3.236, 1.88, -8.192], [-1.617, -0.924, -8.152], [-6.464, 1.878, -8.188], [-6.488, -3.752, -8.177], [-4.83, 4.669, -8.163], [-4.87, -0.93, -8.061], [-4.855, -2.834, -7.509], [-6.509, 0.009, -7.502], [-1.613, 2.806, -7.518], [-3.228, 5.611, -7.503], [-8.083, 2.809, -7.505], [-3.241, 0.018, -7.492], [-4.848, 2.807, -7.502], [-4.858, -2.811, -5.542], [-6.488, 0.005, -5.543], [-3.235, 0.007, -5.534], [-4.856, 2.805, -5.548], [0.003, 0.0, -5.548], [-1.62, 2.809, -5.558], [-3.236, 5.613, -5.547], [-6.48, -3.739, -4.896], [-1.622, 4.673, -4.892], [-4.862, -0.937, -4.904], [-6.476, 1.872, -4.892], [-1.618, -0.933, -4.895], [-3.236, 1.874, -4.892], [-4.858, 4.676, -4.895], [-6.478, -3.74, -2.929], [-1.619, 4.675, -2.929], [-4.858, -0.935, -2.929], [-6.478, 1.87, -2.929], [-1.619, -0.935, -2.929], [-3.239, 1.87, -2.929], [-4.858, 4.675, -2.929], [-4.858, -2.805, -2.296], [-6.478, 0.0, -2.296], [-3.239, 0.0, -2.296], [-4.858, 2.805, -2.296], [0.0, 0.0, -2.296], [-1.619, 2.805, -2.296], [-3.239, 5.61, -2.296], [-4.858, -2.805, -0.316], [-6.478, 0.0, -0.316], [-3.239, 0.0, -0.316], [-4.858, 2.805, -0.316], [0.0, 0.0, -0.316], [-1.619, 2.805, -0.316], [-3.239, 5.61, -0.316], [-6.478, -3.74, 0.316], [-1.619, 4.675, 0.316], [-4.858, -0.935, 0.316], [-6.478, 1.87, 0.316], [-1.619, -0.935, 0.316], [-3.239, 1.87, 0.316], [-4.858, 4.675, 0.316], [-6.478, -3.74, 2.296], [-1.619, 4.675, 2.296], [-4.858, -0.935, 2.296], [-6.478, 1.87, 2.296], [-1.619, -0.935, 2.296], [-3.239, 1.87, 2.296], [-4.858, 4.675, 2.296], [-4.858, -2.805, 2.929], [-6.478, 0.0, 2.929], [-3.239, 0.0, 2.929], [-4.858, 2.805, 2.929], [0.0, 0.0, 2.929], [-1.619, 2.805, 2.929], [-3.239, 5.61, 2.929], [-4.863, -2.804, 4.915], [-6.485, -0.005, 4.928], [-3.24, 0.006, 4.912], [-4.848, 2.798, 4.928], [0.002, 0.013, 4.924], [-1.622, 2.8, 4.896], [-3.238, 5.6, 4.913], [-6.492, -3.719, 5.537], [-1.629, 4.648, 5.531], [-4.851, -0.937, 5.522], [-6.477, 1.868, 5.514], [-1.625, -0.943, 5.494], [-3.215, 1.87, 5.541], [-4.866, 4.677, 5.517], [-6.505, -0.052, 8.03], [-4.885, -2.809, 8.126], [-3.224, 5.59, 8.091], [-1.629, -0.961, 7.483], [-3.17, 1.873, 7.534], [-6.523, -3.692, 7.53], [-1.642, 4.605, 7.521], [-6.482, 1.872, 7.531], [-0.042, 0.039, 8.006], [-4.802, 2.801, 8.033], [-4.834, -0.93, 7.521], [-4.874, 4.685, 7.516], [-3.218, 0.011, 8.113], [-1.618, 2.804, 8.362], [-6.498, 1.88, 10.253], [-0.089, -0.004, 10.016], [-4.866, -0.96, 10.691], [-4.826, 2.781, 10.025], [-4.843, 4.692, 10.681], [-3.13, -0.017, 10.117], [-1.629, 2.821, 10.385], [-6.506, -0.019, 10.016], [-4.914, -2.814, 10.111], [-3.22, 5.65, 10.09], [-3.358, 1.867, 11.06], [-1.617, -0.951, 10.785], [-6.396, -3.843, 11.062], [-1.544, 4.82, 11.089], [-5.002, 0.165, 12.848], [-5.593, 3.956, 12.861], [-2.271, 7.041, 12.906], [-1.564, 2.79, 12.897], [0.126, 1.084, 13.698], [-3.886, 2.228, 13.726], [-0.818, 5.064, 13.715], [-2.303, 0.388, 14.449], [-5.541, -2.31, 14.463], [-3.192, 4.677, 14.463], [-6.451, 1.853, 14.47], [-5.519, 4.193, 15.434], [-4.78, -0.071, 15.429], [-2.374, 7.033, 15.48], [-1.551, 2.779, 15.538], [-3.155, -1.891, 16.121], [0.102, 0.922, 16.271], [-3.978, 2.292, 16.291], [-0.731, 5.129, 16.276], [-6.393, 1.845, 17.217], [-3.157, 4.67, 17.178], [-5.569, -2.368, 17.166], [-2.366, 0.433, 17.178], [-5.582, 4.186, 18.014], [-2.359, 6.992, 18.038], [-4.771, -0.03, 18.022], [-1.544, 2.776, 18.058], [-0.724, 5.108, 18.898], [-3.963, 2.313, 18.913], [0.068, 0.92, 18.899], [-3.164, -1.893, 18.866], [-6.393, 1.839, 19.773], [-3.167, 4.656, 19.77], [-5.592, -2.369, 19.77], [-2.349, 0.448, 19.793], [-1.56, 2.79, 20.63], [-4.764, -0.043, 20.607], [-2.349, 7.004, 20.598], [-5.603, 4.177, 20.576], [-0.752, 5.117, 21.509], [-3.943, 2.327, 21.584], [0.08, 0.884, 21.558], [-3.17, -1.876, 21.494]]}, "structure_relaxed_in_r2scan": {"lattice_angstrom": [[-1.619, 8.415, 0.0], [-6.478, -5.61, 0.0], [2.307, 1.184, 38.185]], "species": ["Ir", "Ir", "Ir", "Ir", "Ga", "Ga", "Ga", "Ga", "Ir", "Ir", "Ir", "Ir", "Ga", "Ga", "Ga", "Ga", "Ir", "Ga", "O", "O", "O", "O", "O", "O", "O", "Zn", "Zn", "Zn", "Zn", "Zn", "Zn", "Zn", "O", "O", "O", "O", "O", "O", "O", "Zn", "Zn", "Zn", "Zn", "Zn", "Zn", "Zn", "O", "O", "O", "O", "O", "O", "O", "Zn", "Zn", "Zn", "Zn", "Zn", "Zn", "Zn", "O", "O", "O", "O", "O", "O", "O", "Zn", "Zn", "Zn", "Zn", "Zn", "Zn", "Zn", "O", "O", "O", "O", "O", "O", "O", "Zn", "Zn", "Zn", "Zn", "Zn", "Zn", "Zn", "O", "O", "O", "O", "O", "O", "O", "Zn", "Zn", "Zn", "Zn", "Zn", "Zn", "Zn", "O", "O", "O", "O", "O", "O", "O", "Zn", "Zn", "Zn", "Zn", "Zn", "Zn", "Zn", "Zn", "Zn", "Zn", "O", "O", "O", "O", "O", "Zn", "Zn", "O", "O", "Zn", "Zn", "Zn", "O", "Zn", "O", "Zn", "O", "O", "O", "O", "O", "Zn", "Ga", "Zn", "Zn", "Ga", "Ga", "Zn", "Ga", "Ir", "Ir", "Ir", "Ga", "Ga", "Ga", "Ga", "Ir", "Ir", "Ir", "Ir", "Ga", "Ga", "Ga", "Ga", "Ir", "Ir", "Ir", "Ir", "Ga", "Ga", "Ga", "Ga", "Ir", "Ir", "Ir", "Ir", "Ga", "Ga", "Ga", "Ga", "Ir", "Ir", "Ir", "Ir", "Ga", "Ga", "Ga", "Ga"], "cartesian_positions_angstrom": [[-2.162, 6.215, -15.895], [-1.49, 1.998, -15.886], [-5.48, 3.511, -15.886], [-4.61, -0.752, -15.838], [-6.224, -5.443, -15.13], [-7.056, -1.121, -14.855], [-3.2, -2.647, -14.753], [-3.734, 1.462, -14.721], [-5.629, -3.146, -14.069], [-3.068, 3.915, -14.159], [-6.198, 1.315, -14.026], [-2.015, -0.432, -14.058], [-1.379, 2.717, -12.798], [-4.914, 3.013, -12.806], [-3.873, -0.4, -12.544], [-2.986, 5.925, -12.781], [-6.228, -0.889, -12.526], [-7.959, 3.017, -12.705], [-1.622, 2.742, -10.833], [-4.854, 2.921, -10.861], [-3.172, 5.731, -10.861], [-3.333, 0.02, -10.696], [-8.074, 2.876, -10.794], [-6.492, 0.055, -10.661], [-4.849, -2.725, -10.554], [-1.637, 4.654, -10.182], [-3.276, 1.912, -10.163], [-6.424, -3.671, -10.087], [-1.632, -0.822, -10.145], [-6.444, 1.931, -10.165], [-4.915, -0.922, -9.932], [-4.837, 4.801, -10.172], [-1.629, 4.687, -8.206], [-3.244, 1.902, -8.194], [-1.617, -0.9, -8.181], [-6.473, 1.908, -8.186], [-6.493, -3.722, -8.116], [-4.824, 4.697, -8.18], [-4.866, -0.892, -7.996], [-4.84, -2.811, -7.517], [-6.521, 0.046, -7.504], [-1.632, 2.833, -7.512], [-3.23, 5.642, -7.527], [-8.091, 2.823, -7.51], [-3.217, 0.048, -7.492], [-4.854, 2.837, -7.524], [-4.854, -2.803, -5.534], [-6.492, 0.019, -5.532], [-3.229, 0.018, -5.524], [-4.856, 2.817, -5.552], [0.001, 0.008, -5.541], [-1.624, 2.82, -5.543], [-3.236, 5.624, -5.555], [-6.479, -3.728, -4.907], [-1.624, 4.687, -4.898], [-4.862, -0.925, -4.918], [-6.474, 1.887, -4.9], [-1.615, -0.926, -4.899], [-3.24, 1.886, -4.898], [-4.853, 4.686, -4.904], [-6.478, -3.74, -2.929], [-1.619, 4.675, -2.929], [-4.858, -0.935, -2.929], [-6.478, 1.87, -2.929], [-1.619, -0.935, -2.929], [-3.239, 1.87, -2.929], [-4.858, 4.675, -2.929], [-4.858, -2.805, -2.296], [-6.478, 0.0, -2.296], [-3.239, 0.0, -2.296], [-4.858, 2.805, -2.296], [0.0, 0.0, -2.296], [-1.619, 2.805, -2.296], [-3.239, 5.61, -2.296], [-4.858, -2.805, -0.316], [-6.478, 0.0, -0.316], [-3.239, 0.0, -0.316], [-4.858, 2.805, -0.316], [0.0, 0.0, -0.316], [-1.619, 2.805, -0.316], [-3.239, 5.61, -0.316], [-6.478, -3.74, 0.316], [-1.619, 4.675, 0.316], [-4.858, -0.935, 0.316], [-6.478, 1.87, 0.316], [-1.619, -0.935, 0.316], [-3.239, 1.87, 0.316], [-4.858, 4.675, 0.316], [-6.478, -3.74, 2.296], [-1.619, 4.675, 2.296], [-4.858, -0.935, 2.296], [-6.478, 1.87, 2.296], [-1.619, -0.935, 2.296], [-3.239, 1.87, 2.296], [-4.858, 4.675, 2.296], [-4.858, -2.805, 2.929], [-6.478, 0.0, 2.929], [-3.239, 0.0, 2.929], [-4.858, 2.805, 2.929], [0.0, 0.0, 2.929], [-1.619, 2.805, 2.929], [-3.239, 5.61, 2.929], [-4.869, -2.801, 4.905], [-6.489, -0.002, 4.912], [-3.244, 0.011, 4.901], [-4.853, 2.799, 4.913], [0.002, 0.014, 4.908], [-1.625, 2.805, 4.885], [-3.239, 5.601, 4.901], [-6.498, -3.72, 5.547], [-1.627, 4.652, 5.545], [-4.856, -0.93, 5.531], [-6.48, 1.871, 5.53], [-1.625, -0.937, 5.5], [-3.219, 1.878, 5.555], [-4.868, 4.678, 5.524], [-6.507, -0.033, 8.082], [-4.898, -2.804, 8.127], [-3.231, 5.6, 8.098], [-1.632, -0.947, 7.468], [-3.186, 1.89, 7.528], [-6.539, -3.695, 7.519], [-1.637, 4.618, 7.516], [-6.491, 1.878, 7.521], [-0.045, 0.04, 8.054], [-4.821, 2.807, 8.078], [-4.845, -0.92, 7.508], [-4.882, 4.687, 7.501], [-3.222, 0.022, 8.128], [-1.627, 2.815, 8.377], [-6.507, 1.896, 10.388], [-0.095, -0.004, 10.042], [-4.859, -0.976, 10.714], [-4.844, 2.792, 10.052], [-4.843, 4.733, 10.7], [-3.137, 0.007, 10.105], [-1.644, 2.844, 10.374], [-6.5, 0.003, 10.052], [-4.949, -2.818, 10.087], [-3.221, 5.667, 10.065], [-3.365, 1.898, 11.078], [-1.652, -0.942, 10.82], [-6.406, -3.842, 11.074], [-1.554, 4.826, 11.09], [-4.905, 0.069, 12.881], [-5.537, 4.125, 12.883], [-2.355, 7.049, 12.927], [-1.562, 2.795, 12.923], [0.162, 1.122, 13.744], [-3.884, 2.188, 13.754], [-0.836, 5.085, 13.744], [-2.278, 0.378, 14.456], [-5.517, -2.291, 14.483], [-3.198, 4.671, 14.475], [-6.454, 1.879, 14.179], [-5.495, 4.16, 15.484], [-4.784, -0.088, 15.49], [-2.34, 7.032, 15.509], [-1.542, 2.782, 15.56], [-3.138, -1.907, 16.088], [0.123, 0.909, 16.273], [-3.971, 2.272, 16.288], [-0.723, 5.128, 16.282], [-6.383, 1.827, 17.233], [-3.134, 4.675, 17.223], [-5.558, -2.385, 17.205], [-2.364, 0.419, 17.202], [-5.566, 4.177, 18.004], [-2.352, 6.984, 18.055], [-4.76, -0.05, 18.053], [-1.536, 2.763, 18.062], [-0.702, 5.087, 18.923], [-3.952, 2.293, 18.92], [0.059, 0.901, 18.899], [-3.154, -1.904, 18.915], [-6.384, 1.818, 19.773], [-3.154, 4.645, 19.782], [-5.584, -2.382, 19.778], [-2.342, 0.423, 19.8], [-1.56, 2.77, 20.637], [-4.749, -0.065, 20.66], [-2.333, 6.978, 20.626], [-5.6, 4.159, 20.544], [-0.735, 5.101, 21.51], [-3.925, 2.303, 21.583], [0.089, 0.854, 21.539], [-3.174, -1.895, 21.556]]}}], "notes_on_the_results": {"notes": ["at electron barriers under 0.37 eV the Fermi level is inside r²SCAN's own conduction band, whose electrons may hold the barrier up", "in its cell the two crystals have mixed, so the interface isn't abrupt: the barrier there is that of the mixed layer found, and not of the contact's own crystal and face, and the interface energy includes the heat of that reaction, as far as this thin cell and short search let it go", "the search could add or remove atoms at the chemical potentials given, as if from a reservoir, and the interface energy includes what that gained; had the two crystals been their only source, with pure elements left over, the same cells would give 1.44 J/m², or less if those elements reacted in turn"]}, "run_times": ["structure search with the learned potential PET-MAD (187 atoms): 1,040 s on 16 vCPUs (AMD EPYC).", "r²SCAN relaxation in our DFT code (187 atoms): 315 s on 16 vCPUs (AMD EPYC).", "r²SCAN single point in our DFT code (187 atoms): 1,025 s on 16 vCPUs (AMD EPYC)."]}